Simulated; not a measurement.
{"formula": "Hg3SbI3", "space_group": "Pm", "property": "relaxed structure and formation energy", "method": {"name": "r²SCAN+rVV10", "program": "dft"}, "notes": ["The values with spin–orbit coupling rest on a further run, with no atom moved. All the others leave it out.", "The hull is built from a list of measured and predicted phases of these elements, in the same method. Most of those were relaxed by a learned potential and then loosely by DFT, which in a few left the potential's cell as it was.", "A label such as Hg1 counts that element's sites, in the structure's order.", "Our list of phases has no other structure of this formula, so none was compared."], "caution": "Some of these results are doubtful; see the notes after them.", "values": {"formation_energy_eV_per_atom": -0.225, "energy_above_hull_meV_per_atom": 39, "cohesive_energy_eV_per_atom": 1.57, "band_gap_eV": 0.67, "gap_is_direct": true, "least_direct_gap_eV": 0.67, "density_g_per_cm3": 7.0, "volume_Å3_per_atom": 37.43, "magnetic_order": "none", "formation_energy_with_spin_orbit_eV_per_atom": -0.225, "band_gap_with_spin_orbit_eV": 0.62, "least_direct_gap_with_spin_orbit_eV": 0.62, "dimensions_of_bonding": 3, "is_polar": true, "nearest_neighbours_Å": {"Hg–Sb": 2.67, "Hg–I": 2.75}, "neighbours": {"Hg1": "1 Sb at 2.68 Å and 3 I (1 at 2.85 and 2 at 3.12 Å) [HgSbI₃, with angles of 96, 103, 104 and 148°]", "Hg2": "1 Sb at 2.67 Å and 3 I (1 at 2.75 and 2 at 3.24 Å) [HgSbI₃, with angles of 90, 99, 101 and 163°; 2 more I at 3.79 Å]", "Hg3": "2 Sb at 2.72 Å and 2 I at 2.85 and 3.28 Å [HgSb₂I₂, with angles of 93, 115 and 130°; 2 more I at 4.32 Å]", "Sb": "4 Hg (1 at 2.67, 1 at 2.68 and 2 at 2.72 Å)", "I1": "2 Hg at 2.75 and 2.85 Å (81° apart)", "I2": "3 Hg (2 at 3.12 and 1 at 3.28 Å)", "I3": "3 Hg (1 at 2.85 and 2 at 3.24 Å)"}, "shortest_distances_of_other_pairs_Å": {"Hg–Hg": 3.65}, "lowest_mixture_of_other_formulas": [{"formula": "HgI", "space_group": "I4/mmm", "share_of_atoms": 0.449, "formation_energy_eV_per_atom": -0.295, "structure_is_from": "the Materials Project"}, {"formula": "Hg6Sb5I7", "space_group": "Pa-3", "share_of_atoms": 0.367, "formation_energy_eV_per_atom": -0.25, "structure_is_by_analogy": true}, {"formula": "Hg4Sb2I3", "space_group": "Pa-3", "share_of_atoms": 0.184, "formation_energy_eV_per_atom": -0.218, "structure_is_from": "the Materials Project"}], "energy_above_that_mixture_meV_per_atom": 39}, "structure": {"cell": {"a": 7.464, "b": 4.922, "c": 7.295, "beta": 102.15}, "sites": [["Hg", "1a", 0, 0, 0], ["Hg", "1a", 0.4516, 0, 0.8821], ["Hg", "1b", 0.6813, 0.5, 0.3278], ["Sb", "1a", 0.7242, 0, 0.1841], ["I", "1a", 0.1105, 0, 0.649], ["I", "1b", 0.2361, 0.5, 0.1675], ["I", "1b", 0.6461, 0.5, 0.709]], "relaxed_in": "r²SCAN+rVV10", "before_relaxation": {"source": "a calculated one from the Alexandria database", "space_group": "Pm", "cell": {"a": 7.754, "b": 4.944, "c": 7.884, "beta": 95.75}, "sites": [["Hg", "1a", 0, 0, 0], ["Hg", "1a", 0.4713, 0, 0.8222], ["Hg", "1b", 0.6103, 0.5, 0.2579], ["Sb", "1a", 0.6806, 0, 0.12], ["I", "1a", 0.1287, 0, 0.67], ["I", "1b", 0.1988, 0.5, 0.1614], ["I", "1b", 0.6263, 0.5, 0.6296]]}}, "notes_on_the_results": {"notes": ["DFT reaches this structure both by itself and after a learned potential has taken the relaxation's first steps. No distortion of lower symmetry was looked for, except any that an order of spins or orbitals brings, so the crystal may be unstable against one.", "With a gap as narrow as this crystal's, r²SCAN+rVV10 can put the wrong valley lowest, as it does in Ge.", "The crystal's relaxation moved far from the starting structure.", "Through their 3 I, Hg1 and Hg2 each share corners with 5 Hg (Hg–I–Hg 81 to 126°). Through its 2 I, Hg3 shares corners with 4 Hg (Hg–I–Hg 121 to 126°). That count leaves out Sb.", "The formation energy is relative to solid Hg, rhombohedral Sb and solid I₂.", "No moments survive from a start with parallel spins.", "The band gap is direct, at Γ.", "Spin–orbit coupling changes the gap by at most a third, and on average narrows the direct gaps by under a third of the least one, so the bands are taken not to be inverted by it.", "At its size, the gap in r²SCAN+rVV10 is typically 20 to 40% too narrow, by our tests, and can be under half the real one."], "on_the_method": {"known_error": "On compounds with a large volume per atom in our tests, it missed measured formation enthalpies by 0.06 eV per atom and volumes by 1.7% on average. Its competing phases and elements may have used any of our builds. Put on one zero, their energies agreed within 0.13 meV per atom in nine of ten, but about one magnetic run in fifty ended in another state."}}, "run_times": {"relaxation_and_ground_state": ["The learned potential PET-MAD, first guess at the structure, which DFT may not use (7 atoms): 10 s on 4 vCPUs (Intel Xeon).", "r²SCAN+rVV10 single point, 5 runs (7 atoms): from 12 s (48 k-points) to 39 s (192 k-points) on 4 vCPUs (Intel Xeon), summing to 2.5 min.", "r²SCAN+rVV10 relaxation, 2 runs (7 atoms): 19 s (72 k-points, 9 steps) and 20 s (150 k-points, 6 steps) on 16 vCPUs.", "r²SCAN+rVV10 relaxation, 2 runs (7 atoms): 16 s (36 k-points, 2 steps) and 33 s (32 k-points, 9 steps) on 4 vCPUs (Intel Xeon).", "r²SCAN+rVV10 single point with band energies (7 atoms, 100 k-points, bands at 161 k-points): 15 s on 16 vCPUs (AMD EPYC).", "r²SCAN+rVV10 single point with band energies, 3 runs (7 atoms, 100 k-points): from 20 s (bands at 6 k-points) to 34 s (bands at 12 k-points) on 4 vCPUs (Intel Xeon), summing to 76 s.", "r²SCAN+rVV10+SOC single point with band energies, 2 runs (7 atoms, 48 k-points): 13 s (with a search for the band edges over many further k-points) and 17 s (bands at 13 k-points) on 16 vCPUs.", "Together these used 41 vCPU-minutes."]}}